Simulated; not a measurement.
{"formula": "C17H15N3O3", "space_group": "Cc", "property": "relaxed structure and formation energy", "method": {"name": "r²SCAN+rVV10", "program": "dft", "known_error": "On molecular and organic crystals with hydrogen in our tests, none with a Hubbard U, it put 14 formation energies 0.1 eV per atom below their measured enthalpies, and made volumes 5% too small, on average. Its competing phases and elements may have used any of our builds. Put on one zero, their energies agreed within 0.13 meV per atom in nine of ten, but about one magnetic run in fifty ended in another state."}, "notes": ["The hull is built from a list of measured and predicted phases of these elements, in the same method. Most of those were relaxed by a learned potential and then loosely by DFT, which in a few left the potential's cell as it was.", "The formation energy leaves out zero-point energy, which matters with so much hydrogen.", "The cohesive energy is relative to free atoms, and not to free molecules.", "An organic compound can lie far above the hull and still keep, since its bonds change only over high barriers.", "The groups are judged by their atoms' distances, and leave out bonds to metals.", "A label such as C1 counts that element's sites, in the structure's order.", "The formation energy is relative to graphite, H₂ molecules, O₂ molecules and N₂ molecules.", "Our list of phases has no other structure of this formula, so none was compared.", "In a crystal of molecules, the gap in r²SCAN+rVV10 was typically 35 to 45% narrower than by G₀W₀ in our tests."], "values": {"formation_energy_eV_per_atom": -0.068, "energy_above_hull_meV_per_atom": 305, "cohesive_energy_eV_per_atom": 5.04, "band_gap_eV": 2.15, "gap_is_direct": true, "least_direct_gap_eV": 2.15, "density_g_per_cm3": 1.48, "volume_Å3_per_atom": 9.15, "magnetic_order": "none", "covalent_groups_of_non_metals_per_formula_unit": {"C17H15N3O3": 1}, "dimensions_of_bonding": 0, "is_polar": true, "nearest_neighbours_Å": {"C–H": 1.08, "O–N": 1.22, "C–O": 1.23, "C–N": 1.29, "N–N": 1.36, "C–C": 1.38}, "neighbours": {"C1, C2, C5, C7, C8, C9, C10, C12 and C13": "1 H at 1.08 to 1.09 Å and 2 C at 1.38 to 1.40 Å (C–C–C 119 to 122°)", "C3": "3 H at 1.09 Å and 1 C at 1.50 Å", "C4": "1 O at 1.23 Å, 1 N at 1.36 Å and 1 C at 1.50 Å", "C6": "1 N at 1.29 Å and 2 C at 1.45 and 1.51 Å", "C11": "2 H at 1.09 Å (107° apart) and 2 C at 1.51 and 1.54 Å (C–C–C 102°)", "C14 and C17": "3 C at 1.39 to 1.51 Å", "C15": "2 C at 1.38 and 1.40 Å and 1 N at 1.47 Å", "C16": "1 H at 1.09 Å, 1 N at 1.49 Å and 2 C at 1.51 and 1.54 Å", "H1, H2, H3, H4, H5, H6, H7, H8, H9, H10, H11, H12, H13, H14 and H15": "1 C at 1.08 to 1.09 Å", "O1 and O3": "1 N at 1.22 to 1.23 Å", "O2": "1 C at 1.23 Å", "N1": "1 C at 1.29 Å and 1 N at 1.36 Å (C–N–N 109°)", "N2": "1 N at 1.36 Å and 2 C at 1.36 and 1.49 Å", "N3": "2 O at 1.22 and 1.23 Å (125° apart) and 1 C at 1.47 Å"}, "lowest_mixture_of_other_formulas": [{"formula": "NH3·H2O", "space_group": "Pbca", "share_of_atoms": 0.553, "formation_energy_eV_per_atom": -0.675}, {"formula": "C", "share_of_atoms": 0.447}], "energy_above_that_mixture_meV_per_atom": 305}, "structure": {"cell": {"a": 6.46, "b": 11.925, "c": 18.202, "beta": 97.06}, "sites": [["C", "4a", 0, 0.0267, 0], ["C", "4a", 0.0232, 0.0702, 0.4593], ["C", "4a", 0.0375, 0.0928, 0.1891], ["C", "4a", 0.0567, 0.1221, 0.2696], ["C", "4a", 0.0565, 0.4296, 0.1694], ["C", "4a", 0.1134, 0.2204, 0.7775], ["C", "4a", 0.1087, 0.4389, 0.2455], ["C", "4a", 0.1307, 0.4763, 0.4607], ["C", "4a", 0.1537, 0.427, 0.9197], ["C", "4a", 0.1846, 0.3695, 0.1277], ["C", "4a", 0.2009, 0.1968, 0.8566], ["C", "4a", 0.2898, 0.3892, 0.2797], ["C", "4a", 0.3037, 0.4255, 0.5004], ["C", "4a", 0.3511, 0.3796, 0.9184], ["C", "4a", 0.3664, 0.3227, 0.1626], ["C", "4a", 0.3836, 0.2802, 0.8695], ["C", "4a", 0.4257, 0.33, 0.2393], ["H", "4a", 0.0313, 0.2606, 0.3891], ["H", "4a", -0.023, 0.4408, 0.4627], ["H", "4a", 0.0682, 0.1672, 0.1572], ["H", "4a", 0.0086, 0.4862, 0.2779], ["H", "4a", 0.0169, 0.3903, 0.8881], ["H", "4a", 0.0874, 0.2094, 0.8955], ["H", "4a", 0.135, 0.0649, 0.0316], ["H", "4a", 0.1762, 0.1071, 0.4584], ["H", "4a", 0.1477, 0.3612, 0.0683], ["H", "4a", 0.1521, 0.0287, 0.1812], ["H", "4a", 0.2512, 0.1092, 0.8617], ["H", "4a", 0.2839, 0.3505, 0.5324], ["H", "4a", 0.3286, 0.3968, 0.3392], ["H", "4a", 0.3813, 0.4356, 0.6685], ["H", "4a", 0.4179, 0.0308, 0.6417], ["O", "4a", 0.1632, 0.1869, 0.604], ["O", "4a", 0.2094, 0.0987, 0.3142], ["O", "4a", 0.4247, 0.1867, 0.0779], ["N", "4a", 0.2264, 0.2884, 0.7443], ["N", "4a", 0.3941, 0.3199, 0.7924], ["N", "4a", 0.4976, 0.269, 0.1123]], "relaxed_in": "r²SCAN+rVV10", "before_relaxation": {"source": "a measured one from the Crystallography Open Database", "space_group": "Cc", "cell": {"a": 6.506, "b": 12.385, "c": 18.752, "beta": 98.26}, "sites": [["C", "4a", 0, 0.0259, 0], ["C", "4a", 0.0186, 0.0665, 0.4593], ["C", "4a", 0.0365, 0.0958, 0.1937], ["C", "4a", 0.0513, 0.1195, 0.2725], ["C", "4a", 0.0599, 0.4224, 0.1706], ["C", "4a", 0.107, 0.2313, 0.7781], ["C", "4a", 0.11, 0.428, 0.2446], ["C", "4a", 0.1358, 0.4715, 0.4596], ["C", "4a", 0.1538, 0.4367, 0.9184], ["C", "4a", 0.1862, 0.3668, 0.1306], ["C", "4a", 0.1901, 0.2133, 0.8564], ["C", "4a", 0.2882, 0.3777, 0.2787], ["C", "4a", 0.3082, 0.4274, 0.5002], ["C", "4a", 0.3469, 0.389, 0.9173], ["C", "4a", 0.3638, 0.318, 0.1648], ["C", "4a", 0.3746, 0.2933, 0.8693], ["C", "4a", 0.4216, 0.3208, 0.24], ["H", "4a", 0.0018, 0.2457, 0.3883], ["H", "4a", 0.0064, 0.4397, 0.4598], ["H", "4a", 0.0199, 0.1621, 0.167], ["H", "4a", 0.0243, 0.4655, 0.2716], ["H", "4a", 0.0362, 0.4071, 0.8913], ["H", "4a", 0.0862, 0.23, 0.887], ["H", "4a", 0.117, 0.056, 0.027], ["H", "4a", 0.1479, 0.0988, 0.4603], ["H", "4a", 0.1521, 0.3621, 0.0808], ["H", "4a", 0.1609, 0.0601, 0.1844], ["H", "4a", 0.2365, 0.1394, 0.865], ["H", "4a", 0.2952, 0.366, 0.5277], ["H", "4a", 0.3197, 0.382, 0.3285], ["H", "4a", 0.4191, 0.4502, 0.6791], ["H", "4a", 0.4407, 0.0437, 0.6478], ["O", "4a", 0.1525, 0.1912, 0.6065], ["O", "4a", 0.2016, 0.0955, 0.3166], ["O", "4a", 0.427, 0.181, 0.0885], ["N", "4a", 0.2193, 0.2948, 0.7458], ["N", "4a", 0.386, 0.3292, 0.7944], ["N", "4a", 0.4925, 0.2644, 0.117]]}}, "measured": ["Measured at an unlisted temperature: a = 6.506 Å, b = 12.385 Å, c = 18.752 Å and β = 98.26° (Guo et al., Acta Crystallographica E, 2010; COD 2226575). The relaxed volume is 6.9% smaller. In the measured cell, the relaxed fractional coordinates put every atom but H within 0.22 Å of its measured place, and every H within 0.40 Å. A measured place of H is often rough, above all where it was found with X-rays, which hardly see H and put it too near the atom that it is bonded to."], "notes_on_the_results": {"notes": ["DFT reaches this structure both by itself and after a learned potential has taken the relaxation's first steps. No distortion of lower symmetry was looked for, except any that an order of spins or orbitals brings, so the crystal may be unstable against one.", "Its volume ends 7% smaller than in the measured structure from which it began. The calculation leaves out thermal and zero-point expansion.", "The strongest bonds, judged by their lengths, form separate C₁₇H₁₅O₃N₃ groups, and the shortest contact between those is H–H at 2.07 Å. Between atoms other than H it is C–O at 3.01 Å.", "No moments survive from a start with parallel spins.", "The band gap is direct, at the zone-boundary point k = (0, 1, 0). The valence bands are as high at a point near k = (0, 0.4, 0), to within 0.01 eV. Here k is in the reciprocal axes of the conventional cell."]}, "run_times": {"relaxation_and_ground_state": ["The learned potential PET-MAD, first guess at the structure, which DFT may not use (76 atoms): 34 s on 4 vCPUs (Intel Xeon).", "r²SCAN+rVV10 single point, 2 runs (76 atoms, 12 k-points, spin-polarised): 20 to 42 s each on 16 vCPUs (Intel Xeon).", "r²SCAN+rVV10 relaxation, 3 runs (76 atoms): from 47 s (9 k-points, 16 steps) to 53 s (75 k-points, 2 steps) on 16 vCPUs (Intel Xeon), summing to 2.5 min.", "r²SCAN+rVV10 single point with band energies, 2 runs (76 atoms, 12 k-points): 31 s (bands at 20 k-points) and 53 s (bands at 38 k-points) on 16 vCPUs (Intel Xeon).", "Together these used 81 vCPU-minutes."]}}